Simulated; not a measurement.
{"formula": "Na2CeTeO6", "space_group": "R-3", "property": "effective masses", "method": {"name": "r²SCAN without spin–orbit coupling or phonons, as the bare bands' conductivity masses, averaged over each edge's carriers at 300 K", "program": "The DFT code and BoltzTraP2 26.3.1"}, "notes": ["A carrier's mass is the harmonic mean over directions.", "The distance to the next band is the least at one k-point, among the states within 0.1 eV of the edge.", "Spin–orbit coupling on its heavy atoms can change the masses markedly.", "Values are capped at 50 mₑ. A heavier mass is only rough, and the interpolation's noise can make it far too light.", "Coordinates of k are in the reciprocal axes of the conventional cell.", "The remaining notes are on the crystal's structure and ground state.", "The gap in r²SCAN is typically 20 to 30% too narrow, by our tests."], "caution": "Some of these results are doubtful; see the notes after them.", "values": {"electron_mass_mₑ": "over 50", "electron_masses_by_direction_mₑ": {"in the ab plane": "over 50", "along c": "over 50"}, "electron_density_of_states_mass_mₑ": "over 50", "conduction_bottom_at": "Γ", "distance_to_the_next_conduction_band_eV": 0.05, "hole_mass_mₑ": 5.4, "hole_masses_by_direction_mₑ": {"in the ab plane": 7.5, "along c": 3.5}, "hole_density_of_states_mass_mₑ": 12, "effective_density_of_valence_states_at_300_K_per_cm3": 1.1e+21, "valence_top_at": "zone-boundary point k = (0.5, 0, 0.5)", "distance_to_the_next_valence_band_eV": 0.0}, "structure": {"cell": {"a": 5.706, "c": 14.038}, "sites": [["Na", "6c", 0, 0, 0.2597], ["Ce", "3a", 0, 0, 0], ["Te", "3b", 0, 0, 0.5], ["O", "18f", 0.0306, 0.4296, 0.2459]], "relaxed_in": "r²SCAN", "starting_structure": "a calculated one from the Alexandria database"}, "ground_state": {"method": "r²SCAN", "program": "dft", "energy_above_hull_meV_per_atom": 21, "magnetic_order": "none"}, "notes_on_the_results": {"notes": ["The conduction band comes within 0.02 eV of its bottom at the zone-boundary point k = (0.5, 0, 0.5) too.", "Electrons, whose edge lies at Γ: 1900 mₑ in the ab plane and 1200 along c, with a harmonic mean of 1600. Their band comes within 0.02 eV of that edge at the zone-boundary point k = (0.5, 0, 0.5), where the gap counts as direct. Their density-of-states mass, with all bands and valleys, is 62 mₑ. At the edge's own wavevector, the next band lies 0.24 eV higher. Among the states within 0.1 eV of the edge, that vertical distance falls to about 0.05 eV.", "HSE06 puts the conduction bottom at zone-boundary point k = (0, 0, 1.5), so the electrons' masses may differ from these.", "With spin–orbit coupling the conduction bottom is at the zone-boundary point k = (0, 0, 1.5), so the electrons' masses may differ from these.", "The conduction band may be cerium's 4f, which r²SCAN misplaces."], "on_the_method": {"known_error": "We have no test on bands as narrow as its electrons' and holes', whose masses depend strongly on the functional, and whose real carriers often hop as small polarons."}}, "run_times": {"this_property": ["r²SCAN single point with band energies (10 atoms, 4×4×4 k-mesh, bands at 74 k-points): 16 s on 4 vCPUs (Intel Xeon).", "r²SCAN single point with band energies, 4 runs (10 atoms, 4×4×4 k-mesh): from 6 s to 18 s (both of those: bands at 320 k-points) on 16 vCPUs, summing to 44 s.", "BoltzTraP2, band interpolation and Boltzmann transport (10 atoms, 9 bands, 601 irreducible k-points): 12 s on 4 vCPUs (AMD EPYC).", "Together these used 14 vCPU-minutes."]}}